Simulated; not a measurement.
{"formula": "Fe3Al2Si3", "space_group": "P-1", "property": "band gap under pressure", "method": {"name": "r²SCAN, from cells of slightly less and more volume with the shape and atoms relaxed, at 0 K", "program": "dft", "known_error": "In our tests of r²SCAN on nine mostly stiff crystals without moments, the gap's dE/d ln V was on average 1.0 eV from the measured one and its dE/dP 7 meV per GPa, though a soft crystal's error per GPa can be many times that."}, "notes": ["The remaining notes are on the crystal's structure and ground state.", "In an intermetallic compound, boride, carbide or silicide of a transition metal, the gap in r²SCAN can be too wide as well as too narrow."], "caution": "Some of these results are doubtful; see the notes after them.", "values": {"gap_slope_with_pressure_meV_per_GPa": 0.3, "gap_slope_with_log_volume_eV": -0.06, "least_direct_gap_slope_with_log_volume_eV": -0.62, "hydrostatic_bulk_modulus_GPa": 187}, "measured": ["Measured: bulk modulus 152 GPa (polycrystal, 98% dense, ultrasonic sound velocities)."], "structure": {"cell": {"a": 4.561, "b": 6.27, "c": 7.392, "alpha": 101.85, "beta": 106.78, "gamma": 100.58}, "sites": [["Fe", "2i", 0.0393, 0.2914, 0.4143], ["Fe", "2i", 0.1345, 0.3181, 0.0569], ["Fe", "2i", 0.3645, 0.028, 0.2328], ["Al", "2i", 0.0503, 0.6443, 0.272], ["Al", "2i", 0.4135, 0.6749, 0.0512], ["Si", "2i", 0.1802, 0.9771, 0.8876], ["Si", "2i", 0.2752, 0.0411, 0.5322], ["Si", "2i", 0.4582, 0.587, 0.6521]], "relaxed_in": "r²SCAN", "starting_structure": "a measured one from the Crystallography Open Database"}, "ground_state": {"method": "r²SCAN", "program": "dft", "energy_above_hull_meV_per_atom": 0, "band_gap_eV": 0.41, "magnetic_order": "none"}, "notes_on_the_results": {"notes": ["With 2% less and more volume (steps of 0.02 in ln V), and the shape and atoms relaxed, the pressure changes by +3.90 and −3.57 GPa, which is a bulk modulus of 187 GPa. Each 1% of volume changes a by 0.34%, b by 0.34% and c by 0.35%, and the angles too.", "The r²SCAN gap changes by +1 meV when squeezed and by −1 meV when stretched, so dE/d ln V is −0.06 eV and dE/dP is 0.3 meV per GPa.", "The least direct gap changes by +12 meV when squeezed and by −12 meV when stretched, so its dE/d ln V is −0.62 eV and its dE/dP is 3.3 meV per GPa.", "A slope of under 1 eV in the volume is within the method's error, so even its sign is unsure."]}, "run_times": {"this_property": ["r²SCAN relaxation in a fixed cell, 9 runs (16 atoms, 240 k-points): from 20 s (2 steps) to 2.7 min (6 steps) on 16 vCPUs, summing to 15 min.", "r²SCAN single point with band energies, 3 runs (16 atoms, bands at 85 k-points): from 13 s to 14 s (both of those: 140 k-points) on 16 vCPUs (Intel Xeon), summing to 40 s.", "Together these used 4.2 vCPU-hours."]}}